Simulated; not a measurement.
{"material": "amorphous SiO₂/largely crystalline HfO₂ with an oxide layer of 75% Ba and 25% Eu", "family": "dipole layers between amorphous silica and largely crystalline hafnia", "design": {"dopant": "Eu", "codopant": "Ba", "share": 75}, "added_cations_1e14_per_cm2": {"Ba": 5.44, "Eu": 1.81}, "method": "Learned potentials made this structure. NEP89 quenched the two films, and PET-MAD relaxed them, and then, with every mass set to 25 u, melted the middle of the stack at 5000 K, held it at 3200 K for 4.5 ps, cooled it to 1400 K in 9 ps and then to 100 K, and relaxed it. r²SCAN in VASP at 420 eV (PAW, Γ point, dipole correction) then relaxed it for up to 12 steps, towards 0.12 eV/Å. Atoms tagged 0 stayed where the potentials put them, and those tagged 2 moved as one body. A threshold shift is the vacuum step of a blank, which is the same stack with a layer of HfO₂, less this stack's. The learned potential is poor for open 4f shells, so it melted Y in place of Eu, and only the DFT relaxation tells the two apart. There Eu is trivalent, with its 4f electrons held in the core, so their levels are left out of the gap. Our DFT code has no PAW file of Eu, Gd or Yb with 4f in the core, so VASP calculated these cells. The undoped ones are our DFT code's.", "check_against_measurements": "This method missed its check: for six elements, differences between mean shifts were 0.32 V off, where 0.25 was allowed and predicting no change gives 0.44. That supports a large change's direction, and not its size. The other quantities are unchecked. No measured shift was compared for Ba. No measured shift was compared for Eu.", "limits": "There is no silicon channel, gate metal or fixed charge, and the layer was put at the interface by hand. The potentials have no explicit long-range electrostatics. PET-MAD's energies favour large dipoles more than r²SCAN's do, so it probably exaggerates differences between layers. The slab's free faces can set its gap. The melt's height is fixed by an assumed volume for each oxide, which the added thickness mostly repeats.", "note": "This is one small glass. Its step scatters from glass to glass by 0.6 to 1.2 V, depending on the layer, so only the mean of many is a prediction. A state's shares are of its weight inside VASP's PAW spheres, and another division would give other shares.", "zero_of_the_shifts": "The blank only adds HfO₂ to HfO₂, which should shift nothing, yet its vacuum step lies 0.26 ± 0.05 V from that of the stack with no layer, for an unknown cause. So the zero of these shifts is unsure by about that much, and those from the blank were mostly more negative than the measured ones.", "threshold_shift_of_all_cells_V": {"mean": -1.198, "standard_error": 0.086, "cells": 127, "mean_from_the_stack_with_no_layer": -0.934}, "r2SCAN": {"vacuum_step_hafnia_less_silica_eV": -0.999, "slab_gap_eV": 3.527, "highest_filled_state_shares": {"Si": 0.01, "O": 0.98, "Hf": 0.0, "Ba": 0.01, "Eu": 0.0}, "lowest_empty_state_shares": {"Si": 0.0, "O": 0.13, "Hf": 0.87, "Ba": 0.0, "Eu": 0.0}, "threshold_shift_V": -0.405, "largest_force_left_eV_per_angstrom": 0.573, "dopants": {"Ba": {"effective_coordination_number": 4.99, "oxygen_bond_angstrom": 2.655, "share_of_its_oxygens_on_Si": 0.77, "share_of_its_oxygens_on_Hf": 0.23}, "Eu": {"effective_coordination_number": 5.59, "oxygen_bond_angstrom": 2.322, "share_of_its_oxygens_on_Si": 0.36, "share_of_its_oxygens_on_Hf": 0.73}}, "Si_O_Si_bridges": 43, "oxygens_on_one_Si": 11, "O_O_bonds": 0}, "structure_from_the_learned_potentials": {"cell_angstrom": [10.5, 10.5, 29.0], "elements": "Si O Si O O Si Si O Si O O O O Si O Si O O O O Si O Si O O Si Si Si O O O O Si O O Si O O O Si O O O Si O Si O O O O O O O Si Si O O O O O O O Si Si Si O Si O O Si O O O Hf O O O Hf Hf O Hf O O O O O O O O O O Hf O O O Hf O O O Hf O O O O O Hf O O O Hf O Hf O Hf Hf O Hf O O O O O Hf Hf O Hf Hf O O O Hf O Hf Hf O O Hf O O O Hf O Hf Hf Ba Ba O O Ba Ba O O O O Ba O Eu O O Eu Ba", "tags": "00001100011011111111101000011110101011010100110101001100111000000000110012211121221212212221111111212211222122122122121112221111221221122122211111111111111111111", "positions_angstrom": [[4.75, 7.036, 8.38], [2.42, 5.132, 5.634], [0.911, 1.338, 5.899], [9.968, 1.146, 5.13], [1.96, 0.688, 9.703], [7.252, 5.526, 9.024], [4.015, 5.354, 6.012], [6.361, 6.863, 8.59], [9.177, 10.267, 5.563], [10.144, 7.978, 9.417], [4.497, 7.587, 12.759], [8.077, 5.046, 7.733], [3.521, 1.982, 11.243], [3.483, 0.694, 10.245], [6.385, 4.255, 9.669], [5.737, 7.787, 13.755], [2.461, 4.184, 10.267], [0.888, 2.256, 11.393], [4.464, 0.836, 8.991], [2.006, 7.918, 11.651], [1.485, 4.746, 9.086], [4.184, 5.686, 7.621], [3.072, 8.365, 10.513], [8.884, 2.545, 7.845], [4.571, 6.675, 5.224], [6.017, 2.934, 5.987], [1.333, 4.062, 6.228], [6.848, 2.561, 13.452], [9.96, 7.983, 12.676], [7.687, 1.158, 13.486], [3.806, 9.768, 10.937], [9.097, 10.41, 7.203], [9.406, 4.721, 10.782], [2.568, 8.235, 5.243], [5.495, 2.69, 14.284], [8.727, 3.839, 6.872], [5.493, 8.903, 14.987], [6.913, 1.495, 9.582], [7.56, 3.459, 5.782], [0.883, 8.703, 12.617], [10.188, 4.301, 6.235], [9.96, 4.933, 12.233], [1.618, 2.688, 5.393], [0.97, 7.788, 8.596], [1.645, 6.285, 8.699], [0.671, 0.798, 10.638], [4.386, 8.223, 7.32], [2.22, 8.682, 9.16], [6.209, 0.022, 7.239], [9.84, 0.774, 9.671], [0.701, 8.116, 7.061], [10.209, 9.089, 5.043], [10.458, 4.538, 9.561], [2.334, 3.108, 11.516], [6.171, 10.5, 5.609], [0.667, 1.459, 7.499], [8.258, 5.864, 10.273], [6.323, 2.79, 11.841], [4.183, 7.259, 9.909], [5.818, 1.536, 5.148], [7.659, 10.104, 5.033], [1.819, 3.884, 7.75], [4.148, 8.184, 5.697], [5.887, 1.155, 8.349], [1.2, 8.951, 5.757], [4.926, 4.071, 5.595], [9.696, 1.158, 8.089], [5.078, 9.391, 5.108], [0.513, 10.194, 11.799], [7.062, 2.913, 10.419], [1.77, 10.483, 5.769], [5.759, 2.565, 7.558], [4.329, 4.549, 19.67], [4.264, 2.534, 23.542], [0.264, 9.538, 21.954], [3.982, 2.347, 18.517], [3.341, 8.126, 16.703], [5.484, 9.368, 19.81], [6.93, 7.784, 22.44], [1.066, 9.18, 18.191], [4.267, 6.033, 23.541], [3.121, 0.785, 23.964], [9.033, 0.773, 16.145], [5.563, 7.783, 23.912], [1.537, 4.265, 20.292], [0.266, 6.036, 21.954], [5.515, 9.537, 21.956], [6.321, 8.919, 18.038], [0.311, 4.284, 23.909], [8.04, 2.534, 22.151], [8.043, 6.034, 22.149], [2.776, 4.107, 18.336], [6.773, 7.803, 20.352], [3.628, 0.679, 16.093], [0.914, 0.78, 20.25], [5.583, 6.085, 19.876], [6.648, 2.879, 18.016], [9.072, 2.431, 18.624], [8.371, 4.284, 23.962], [0.224, 6.025, 19.696], [5.512, 2.535, 21.955], [3.123, 7.785, 23.963], [3.54, 4.315, 16.552], [1.422, 7.818, 20.342], [0.261, 2.533, 21.951], [9.516, 2.533, 23.539], [3.12, 4.285, 23.967], [3.903, 9.793, 18.678], [5.562, 4.283, 23.911], [9.519, 9.533, 23.542], [6.809, 4.277, 20.303], [9.515, 6.033, 23.539], [0.314, 0.785, 23.911], [8.144, 4.347, 18.692], [1.679, 4.284, 22.438], [2.793, 9.535, 22.152], [5.462, 2.677, 19.709], [5.515, 6.034, 21.954], [6.316, 0.789, 20.08], [9.46, 7.65, 19.711], [8.795, 9.946, 18.799], [8.373, 0.786, 23.966], [4.266, 9.535, 23.541], [6.929, 0.784, 22.441], [8.438, 8.238, 16.278], [0.003, 9.445, 19.823], [4.713, 9.682, 16.692], [9.518, 4.395, 20.136], [2.79, 2.535, 22.153], [2.793, 6.033, 22.152], [8.079, 7.759, 18.128], [5.563, 0.786, 23.913], [1.679, 0.784, 22.437], [2.659, 8.009, 18.584], [1.856, 6.086, 18.354], [8.041, 9.535, 22.158], [1.681, 7.784, 22.438], [4.242, 7.55, 19.8], [8.372, 7.782, 23.966], [0.313, 7.786, 23.91], [6.928, 4.284, 22.438], [6.341, 0.582, 16.523], [7.969, 0.963, 17.746], [0.269, 2.66, 19.768], [2.97, 6.474, 14.859], [1.16, 10.471, 16.072], [6.847, 6.022, 18.294], [2.504, 3.872, 12.883], [10.032, 2.728, 13.606], [8.412, 8.779, 10.833], [8.602, 3.265, 10.695], [1.49, 8.944, 14.074], [5.961, 6.285, 14.34], [7.175, 8.384, 13.217], [8.614, 6.314, 14.254], [7.862, 3.767, 13.811], [7.58, 9.936, 14.904], [1.242, 2.878, 18.078], [9.384, 5.796, 17.996], [4.824, 2.487, 16.297], [4.847, 5.082, 12.159]]}, "structure_after_r2SCAN": {"cell_angstrom": [10.5, 10.5, 29.0], "elements": "Si O Si O O Si Si O Si O O O O Si O Si O O O O Si O Si O O Si Si Si O O O O Si O O Si O O O Si O O O Si O Si O O O O O O O Si Si O O O O O O O Si Si Si O Si O O Si O O O Hf O O O Hf Hf O Hf O O O O O O O O O O Hf O O O Hf O O O Hf O O O O O Hf O O O Hf O Hf O Hf Hf O Hf O O O O O Hf Hf O Hf Hf O O O Hf O Hf Hf O O Hf O O O Hf O Hf Hf Ba Ba O O Ba Ba O O O O Ba O Eu O O Eu Ba", "tags": "00001100011011111111101000011110101011010100110101001100111000000000110012211121221212212221111111212211222122122122121112221111221221122122211111111111111111111", "positions_angstrom": [[4.75, 7.036, 8.38], [2.42, 5.132, 5.634], [0.911, 1.338, 5.899], [9.968, 1.146, 5.13], [1.867, 0.647, 9.702], [7.249, 5.533, 9.001], [4.015, 5.354, 6.012], [6.361, 6.863, 8.59], [9.177, 10.267, 5.563], [10.083, 8.022, 9.321], [3.902, 7.593, 12.188], [8.077, 5.046, 7.733], [3.41, 1.956, 11.207], [3.4, 0.632, 10.233], [6.387, 4.247, 9.571], [5.145, 7.879, 13.207], [2.336, 4.159, 10.292], [0.755, 2.2, 11.405], [4.487, 0.809, 9.05], [1.604, 7.793, 11.55], [1.416, 4.738, 9.068], [4.184, 5.686, 7.621], [3.044, 8.21, 10.749], [8.884, 2.545, 7.845], [4.571, 6.675, 5.224], [6.017, 2.934, 5.987], [1.333, 4.062, 6.228], [6.669, 2.642, 13.269], [9.378, 8.024, 12.178], [7.548, 1.277, 13.254], [3.68, 9.753, 10.995], [9.097, 10.41, 7.203], [9.374, 4.772, 10.778], [2.568, 8.235, 5.243], [5.265, 2.68, 14.017], [8.727, 3.839, 6.872], [4.686, 8.922, 14.396], [6.97, 1.486, 9.524], [7.56, 3.459, 5.782], [0.386, 8.534, 12.356], [10.188, 4.301, 6.235], [9.947, 5.018, 12.227], [1.618, 2.688, 5.393], [0.97, 7.788, 8.596], [1.578, 6.254, 8.657], [0.576, 0.731, 10.653], [4.386, 8.223, 7.32], [2.233, 8.579, 9.276], [6.209, 0.022, 7.239], [9.771, 0.758, 9.658], [0.701, 8.116, 7.061], [10.209, 9.089, 5.043], [10.39, 4.523, 9.544], [2.192, 3.026, 11.5], [6.171, 10.5, 5.609], [0.667, 1.459, 7.499], [8.216, 5.886, 10.271], [6.177, 2.806, 11.659], [4.16, 7.178, 9.858], [5.818, 1.536, 5.148], [7.659, 10.104, 5.033], [1.819, 3.884, 7.75], [4.148, 8.184, 5.697], [5.887, 1.155, 8.349], [1.2, 8.951, 5.757], [4.926, 4.071, 5.595], [9.696, 1.158, 8.089], [5.078, 9.391, 5.108], [0.396, 10.162, 11.83], [7.062, 2.921, 10.335], [1.77, 10.483, 5.769], [5.759, 2.565, 7.558], [3.395, 4.544, 19.034], [3.315, 2.506, 22.943], [-0.685, 9.51, 21.354], [3.0, 2.323, 17.958], [2.612, 7.957, 16.214], [4.532, 9.332, 19.22], [5.981, 7.756, 21.84], [0.162, 9.12, 17.62], [3.318, 6.005, 22.942], [2.172, 0.757, 23.364], [8.133, 0.715, 15.949], [4.614, 7.754, 23.312], [0.604, 4.207, 19.703], [-0.683, 6.008, 21.354], [4.565, 9.508, 21.356], [5.391, 8.865, 17.48], [-0.638, 4.256, 23.309], [7.091, 2.506, 21.551], [7.093, 6.006, 21.549], [1.802, 4.064, 17.772], [5.843, 7.772, 19.765], [2.711, 0.567, 15.426], [-0.019, 0.752, 19.651], [4.644, 6.058, 19.299], [5.677, 2.883, 17.488], [8.05, 2.379, 18.23], [7.421, 4.256, 23.362], [-0.704, 5.984, 19.11], [4.562, 2.507, 21.356], [2.173, 7.757, 23.364], [2.509, 4.257, 15.975], [0.508, 7.785, 19.762], [-0.688, 2.505, 21.352], [8.567, 2.505, 22.939], [2.171, 4.257, 23.367], [2.976, 9.77, 18.085], [4.613, 4.255, 23.312], [8.57, 9.505, 22.942], [5.857, 4.267, 19.734], [8.566, 6.005, 22.939], [-0.635, 0.757, 23.311], [7.204, 4.32, 18.141], [0.73, 4.256, 21.838], [1.843, 9.507, 21.552], [4.489, 2.68, 19.125], [4.566, 6.006, 21.355], [5.393, 0.769, 19.432], [8.562, 7.593, 19.163], [7.821, 9.854, 18.394], [7.424, 0.758, 23.367], [3.317, 9.506, 22.941], [5.98, 0.756, 21.841], [7.598, 8.27, 15.831], [-0.902, 9.396, 19.255], [3.813, 9.61, 16.121], [8.588, 4.385, 19.562], [1.84, 2.507, 21.554], [1.844, 6.005, 21.552], [7.158, 7.736, 17.652], [4.613, 0.758, 23.314], [0.73, 0.756, 21.837], [1.754, 7.95, 18.006], [0.932, 6.043, 17.797], [7.092, 9.507, 21.558], [0.732, 7.756, 21.838], [3.321, 7.533, 19.232], [7.423, 7.753, 23.366], [-0.636, 7.758, 23.31], [5.979, 4.256, 21.838], [5.393, 0.542, 16.099], [6.942, 0.9, 17.432], [-0.688, 2.622, 19.191], [2.28, 6.333, 14.251], [0.224, 10.343, 15.514], [5.933, 6.002, 17.754], [2.371, 3.775, 12.882], [9.844, 2.916, 13.632], [8.082, 8.871, 10.315], [8.562, 3.314, 10.743], [0.731, 8.455, 13.946], [5.41, 6.387, 13.765], [6.527, 8.534, 12.661], [8.126, 6.503, 13.891], [7.601, 3.902, 13.659], [6.792, 10.056, 14.506], [0.206, 2.902, 17.453], [8.463, 5.753, 17.421], [3.886, 2.447, 15.685], [4.657, 4.928, 11.812]]}, "run_times": ["melt and quench of 2 cells with the learned potential PET-MAD, 64 runs (161 atoms): 1,944 to 5,264 s each on 4 vCPUs (AMD EPYC, Intel Xeon).", "r²SCAN relaxation in VASP, 128 runs (161 atoms): 1,142 to 6,429 s each on 16 vCPUs (AMD EPYC, Intel Xeon).", "HSE06 single point in VASP, 4 runs (161 atoms): 1,401 to 2,580 s each on 16 vCPUs (AMD EPYC)."]}